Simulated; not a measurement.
{"fragment": "CHCHCC(C)O", "formula": "C5H2O", "face": "Ir(211)", "about": "Part of a network of reactions for the thermal atomic layer deposition of Ir on itself. The slab was cut from the crystal at rev-vdW-DF2's lattice (a = 3.859 Å), and is 8.5 Å thick, with its lowest 50% of atoms held. It has (111) terraces three atoms wide, between (100) steps. In rev-vdW-DF2's tests of this slab with Cl, CO and an adatom, a finer k-mesh than the energies' moved an energy of adsorption by up to 0.008 eV (0.4%), a wider cell (where the site was the same) by 0.009 eV (0.5%), and more held layers by 0.02 eV (1.2%), where the percentages are of those energies' mean size.", "method": "Plane-wave PAW DFT. rev-vdW-DF2 made the structures and vibrations, from starts that learned potentials proposed, and r²SCAN+rVV10, optB88-vdW and RPBE are single points on those structures. optB88-vdW is close kin to rev-vdW-DF2, so their agreement shows little, and RPBE has no dispersion, so it binds large fragments too weakly. A star marks what is adsorbed. Each fragment is alone in its cell on a clean face, where a film that grows is crowded and rough. Energies are electronic, with no zero-point energy unless they say so. The slab is Ir72, with its lowest 36 atoms held, in a cell of 1.09 nm² by 25 Å, with a dipole correction. Its k-mesh is 2×2 shifted for structures and 3×3 shifted for energies, which are extrapolated from a Gaussian smearing of 0.2 eV. Each energy had a search for lower electronic states. rev-vdW-DF2's also tested for a magnet, and the other methods have spin only where it found one. Free molecules and solids were relaxed in rev-vdW-DF2 too, in cells and meshes of their own, and each method has one cutoff for them and the slab. Atoms count as bonded within 1.22 times the sum of their covalent radii plus 0.1 Å, and hollows of different stacking aren't told apart. Wavenumbers are with the slab held still, so by the reduced mass the stretch of a bond to one of its atoms is too low, by up to about half where that atom is much the lighter.", "search": "The learned potential PET-MAD relaxed 112 starts, which were made by docking it at random sites. It then tried 96 changes to the lowest. Another learned potential relaxed 144 more starts. DFT relaxed 5 of the proposed structures.", "known_errors": ["Against 9 binding energies of H, O and small molecules on Ru, Rh and Ir, derived from measurements, the mean absolute error was 0.33 eV (29% of the mean size) in rev-vdW-DF2, 0.49 (43%) in r²SCAN+rVV10, 0.33 (29%) in optB88-vdW and 0.29 (25%) in RPBE. In rev-vdW-DF2, all of them were too strong. RPBE's error is mostly that of NH₃ and two alkanes, which it binds too weakly or not at all. In rev-vdW-DF2, 7 differences between them of over 0.2 eV (0.61 on average) were 25% off, and 100% had the right sign. So rev-vdW-DF2 missed our pass mark (0.2 eV and 25%, with differences under 50% off and 85% right in sign). Trends between faces are barely tested. No measured case had a halogen, a precursor or a large ligand, or was on Mo or a compound.", "A random 75 early fragments were searched again, about three times as hard and from another seed. In rev-vdW-DF2 that found a state over 0.1 eV lower (3% of a mean formation energy) in 6 of them, by at most 0.8 eV. The larger ones among them had had about 50 to 65 starts on PET-MAD, where later ones have 112."], "first_starts_that_became_something_else_on_PET-MAD": {"CCHCC(C)O* + H*": 4, "cyclo[C(O)CCHCHC]*": 3, "cyclo[C(CHCH)C(O)C]*": 3, "CHCHCCC* + O*": 2, "others": 4}, "formation_energy_eV": {"reaction": "5 CH4(g) + H2O(g) → CHCHCC(C)O* + 10 H2(g)", "rev-vdW-DF2": 5.43, "r²SCAN+rVV10": 6.0, "optB88-vdW": 5.51, "RPBE": 7.21, "range": "1.78 eV, 29% of their mean size (0.57 eV without RPBE)", "signs": "agree"}, "in_rev-vdW-DF2": {"bonded": "C to 4 Ir; C to 1 Ir; C to 2 Ir", "bonds_to_the_slab_Å": {"C1–Ir(s)": [2.14, 2.14, 2.19, 2.19], "C4–Ir(s)": [1.99], "C7–Ir(s)": [2.1, 2.1]}, "own_bonds_Å": {"C1–C2": 1.52, "C2–O3": 1.22, "C2–C4": 1.49, "C4–C5": 1.38, "C5–H6": 1.1, "C5–C7": 1.45, "C7–H8": 1.1}, "bader_charge_e": -0.82, "bader_charges_e": {"C1": -0.45, "C2": 1.0, "O3": -1.05, "C4": -0.18, "C5": 0.01, "H6": 0.08, "C7": -0.28, "H8": 0.06}, "work_function_eV": {"clean": 5.53, "with_it": 5.63}, "d_band_centre_of_the_bonded_atoms_when_clean_eV": -2.05, "largest_move_of_a_slab_atom_Å": 0.11, "wavenumbers_cm-1": "62 168 182 255 289 298 339 344 445 510 593 676 690 752 877 909 981 1056 1152 1223 1403 1611 2976 3026", "poses_and_their_eV_above_it_on_the_structures_mesh": [["C to 4 Ir; C to 1 Ir; C to 2 Ir", 0.0], ["C to 3 Ir; C to 2 Ir (×2); C to 1 Ir", 0.06], ["C to 3 Ir; C to 1 Ir (×2); O to 1 Ir; C to 2 Ir (×2)", 0.2], ["C to 2 Ir (×3)", 0.23]], "structure_Å": "C1 0.00 0.00 0.29; C2 0.57 0.70 1.52; O3 0.28 0.34 2.65; C4 1.49 1.82 1.21; C5 2.14 2.62 2.13; H6 2.00 2.45 3.21; C7 3.01 3.68 1.66; H8 3.51 4.30 2.42; Ir(s) -0.63 1.37 -1.30; Ir(s) 1.46 -0.34 -1.30; Ir(s) -2.09 -0.41 0.02; Ir(s) 0.01 -2.13 0.02; Ir(s) 1.83 2.25 -0.71; Ir(s) 2.14 4.78 0.09; Ir(s) 4.26 3.05 0.09"}, "run_times": ["a search for a fragment's poses with the learned potential PET-MAD (80 atoms): 663 s on 16 vCPUs (AMD EPYC).", "relaxations with a learned potential, and not DFT (80 atoms): 23 s on one shared H100.", "rev-vdW-DF2 relaxation of a slab, 6 runs (72 to 80 atoms): 37 to 304 s each on 16 vCPUs (AMD EPYC, Intel Xeon).", "rev-vdW-DF2 single point on a slab, with a search for lower electronic states, 4 runs (72 to 80 atoms): 23 to 557 s each on 16 vCPUs (AMD EPYC, Intel Xeon).", "r²SCAN+rVV10 single point on a slab, with a search for lower electronic states, 2 runs (72 to 80 atoms): 120 to 274 s each on 16 vCPUs (AMD EPYC, Intel Xeon).", "optB88-vdW single point on a slab, with a search for lower electronic states, 2 runs (72 to 80 atoms): 48 to 206 s each on 16 vCPUs (AMD EPYC, Intel Xeon).", "RPBE single point on a slab, with a search for lower electronic states, 2 runs (72 to 80 atoms): 37 to 55 s each on 16 vCPUs (AMD EPYC).", "rev-vdW-DF2 force constants of an adsorbate by finite differences in the DFT code, 2 runs (80 atoms): 382 to 1,035 s each on 16 vCPUs (AMD EPYC, Intel Xeon)."]}